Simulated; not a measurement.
{"formula": "Cs2SrMgAs2", "space_group": "P-4m2", "property": "refractive index and optical absorption", "method": {"name": "r²SCAN+rVV10 by independent particles, moved to HSE06's gap, without excitons, local fields, phonons or spin–orbit coupling", "program": "dft", "known_error": "In our tests on 54 crystals with direct gaps over 1.2 eV, it missed the refractive index measured below the gap by 3% on average, while Abbe numbers were about a quarter too high, and absorption near the edge was often only half the measured."}, "notes": ["The onsets share the error of HSE06's gap. In our tests on 150 semiconductors to which it gave 1 to 4 eV, HSE06 missed the measured gap by 0.3 eV on average, and was up to about 1 eV too narrow in ionic ones.", "The remaining notes are on the crystal's structure and ground state.", "The gap in r²SCAN+rVV10 is typically 20 to 30% too narrow, by our tests."], "caution": "Some of these results are doubtful; see the notes after them.", "structure": {"cell": {"a": 5.029, "c": 8.374}, "sites": [["Cs", "2g", 0, 0.5, 0.3683], ["Sr", "1a", 0, 0, 0], ["Mg", "1b", 0.5, 0.5, 0], ["As", "2g", 0, 0.5, 0.8134]], "relaxed_in": "r²SCAN+rVV10", "starting_structure": "a calculated one from the Open Quantum Materials Database"}, "values": {"refractive_index_at_long_wavelengths": 2.52, "electronic_permittivity": 6.37, "refractive_index_at_589_nm": 2.99, "refractive_index_at_589_nm_by_polarisation": {"across c": 3.01, "along c": 2.97}, "birefringence_at_long_wavelengths": 0.018, "birefringence_at_589_nm": 0.039, "abbe_number": null, "onset_of_direct_absorption_at_1_per_μm_eV": 2.12, "onset_above_band_gap_eV": 0.45, "onset_of_direct_absorption_at_10_per_μm_eV": 2.68, "direct_absorption_at_589_nm_per_μm": 0.78, "efficiency_of_an_ideal_solar_cell_0.5_μm_thick_by_direct_absorption_percent": 16.8}, "ground_state": {"method": "r²SCAN+rVV10", "program": "dft", "energy_above_hull_meV_per_atom": 57, "magnetic_order": "none"}, "notes_on_the_results": {"notes": ["Every transition is moved up by 0.31 eV, which makes the least direct gap 1.88 eV, as in HSE06. The band gap in HSE06 is 1.66 eV, and without phonons nothing is absorbed between the two.", "The transition across r²SCAN+rVV10's least direct gap, at Γ, is weak: its Kane energy 2|p|²/m is 0.88 eV, as a mean over polarisations (1.3 across c and 0.00 along c). That is summed over the 2 transitions within about 0.03 eV of the lowest. The first transition at that point whose mean Kane energy is 1 eV or more lies 0.25 eV higher.", "The polarisations' onsets lie close together: their spread, from where one reaches 1 per μm to where all do, is 0.02 eV.", "Up to 9 eV, the mean ε₂, smoothed by 0.1 eV, has a peak of 12 at 4.0 eV.", "Light of 589 nm lies above the direct gap, so the index there is the real part of a complex one, which we haven't tested and which can change fast with the wavelength. The mean index rises by 0.3715 from 656 to 486 nm, for an Abbe number of 5.4, which doesn't count, since the crystal absorbs at or near those wavelengths.", "Sunlight (AM1.5G) offers 23.6 mA/cm² above the band gap of 1.66 eV, of which a film 500 nm thick on a mirror, with no reflection at its front, absorbs 13.5 by direct transitions. With only the radiative loss of a perfect absorber with that gap, a film's efficiency would be 16.8%."]}, "run_times": {"this_property": ["HSE06 single point with band energies (6 atoms, 64 k-points, bands at 1 k-point): 15 s on 16 vCPUs (Intel Xeon).", "r²SCAN+rVV10 single point with independent-particle optics (6 atoms, 72 k-points, 76 bands, k·p interpolation between the k-points): 50 s on 4 vCPUs (Intel Xeon).", "r²SCAN+rVV10 single point with independent-particle optics (6 atoms, 72 k-points, 1 k-point for the optics, 18 empty bands): 29 s on 4 vCPUs (Intel Xeon).", "Together these used 9.3 vCPU-minutes."]}}